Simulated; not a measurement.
{"formula": "K2PtTeSe", "space_group": "Imm2", "property": "relaxed structure and formation energy", "method": {"name": "r²SCAN+rVV10", "program": "our DFT code"}, "notes": ["A learned potential took the relaxation's first steps, and DFT finished it. No distortion of lower symmetry was looked for, except any that an order of spins or orbitals brings, so the crystal may be unstable against one.", "The values with spin–orbit coupling rest on a further run, with no atom moved. All the others leave it out. In our tests on six compounds, our DFT code and VASP differed by 0.01 eV per atom on average in the coupling's effect on the formation energy.", "The hull is built from a list of measured and predicted phases of these elements, in the same method. Most of those were relaxed by a learned potential and then loosely by DFT, which in a few left the potential's cell as it was.", "In our tests the cohesive energies of 22 transition metals missed by 0.4 eV per atom on average, and a compound carries its elements' errors in proportion.", "The formation energy is relative to bcc K, fcc Pt, trigonal Te and trigonal Se.", "Our list of phases has no other structure of this formula, so none was compared.", "Without spin–orbit coupling, a narrow gap in r²SCAN+rVV10 of a compound of Sb, Te, Hg or Tl can be too wide as well as too narrow."], "structure": {"cell": {"a": 3.855, "b": 9.932, "c": 7.599}, "sites": [["K", "4d", 0, 0.2007, 0], ["Pt", "2a", 0, 0, 0.4747], ["Te", "2b", 0, 0.5, 0.2081], ["Se", "2b", 0, 0.5, 0.7613]], "relaxed_in": "r²SCAN+rVV10", "before_relaxation": {"source": "a calculated one from the Open Quantum Materials Database", "space_group": "Imm2", "cell": {"a": 3.917, "b": 10.2, "c": 7.708}, "sites": [["K", "4d", 0, 0.2031, 0], ["Pt", "2a", 0, 0, 0.4783], ["Te", "2b", 0, 0.5, 0.2089], ["Se", "2b", 0, 0.5, 0.7676]]}}, "values": {"formation_energy_eV_per_atom": -0.981, "energy_above_hull_meV_per_atom": 17, "cohesive_energy_eV_per_atom": 3.62, "band_gap_eV": 1.09, "gap_is_direct": false, "least_direct_gap_eV": 1.67, "density_g_per_cm3": 5.48, "volume_Å3_per_atom": 29.1, "magnetic_order": "none", "formation_energy_with_spin_orbit_eV_per_atom": -0.96, "band_gap_with_spin_orbit_eV": 1.02, "least_direct_gap_with_spin_orbit_eV": 1.49, "dimensions_of_bonding": 3, "is_polar": true, "nearest_neighbours_Å": {"Pt–Se": 2.52, "Pt–Te": 2.62, "K–Te": 3.37}, "neighbours": {"K": "3 Te (1 at 3.37 and 2 at 3.55 Å), 3 Se (2 at 3.41 and 1 at 3.48 Å) and 2 Pt at 3.55 Å", "Pt": "2 Se at 2.52 Å and 2 Te at 2.62 Å [PtSe₂Te₂ square, angles 83 to 100°]", "Te": "2 Pt at 2.62 Å (95° apart) and 6 K (2 at 3.37 and 4 at 3.55 Å)", "Se": "2 Pt at 2.52 Å (100° apart) and 6 K (4 at 3.41 and 2 at 3.48 Å)"}, "shortest_distances_of_other_pairs_Å": {"K–K": 3.86, "Pt–Pt": 3.86}, "lowest_mixture_of_other_formulas": [{"formula": "K2PtSe2", "space_group": "Immm", "share_of_atoms": 0.5, "formation_energy_eV_per_atom": -1.061, "structure_is_from": "the Materials Project"}, {"formula": "K2PtTe2", "space_group": "Immm", "share_of_atoms": 0.5, "formation_energy_eV_per_atom": -0.933, "structure_is_from": "the Materials Project"}], "energy_above_that_mixture_meV_per_atom": 17}, "notes_on_the_results": {"notes": ["Through its 2 Te and 2 Se, Pt shares edges with 2 Pt. That count leaves out K.", "No moments survive from a start with parallel spins.", "The band gap is indirect, from the zone-boundary point k = (0, 1, 0) to a point near k = (0.26, 0.01, 0.5). The least direct gap lies at a point near k = (0.23, 0, 0.5). Here k is in the reciprocal axes of the conventional cell."], "on_the_method": {"known_error": "On compounds with a large volume per atom in our tests, it missed measured formation enthalpies by 0.06 eV per atom and volumes by 1.7% on average. Its competing phases and elements may have used any of our builds. Put on one zero, their energies agreed within 0.13 meV per atom in nine of ten, but about one magnetic run in fifty ended in another state."}}, "run_times": {"relaxation_and_ground_state": ["The learned potential PET-MAD, first guess at the structure, which DFT may not use (5 atoms): 14 s on 4 vCPUs (AMD EPYC).", "Our DFT code, r²SCAN+rVV10 single point, 3 runs (5 atoms): from 4 s (45 k-points) to 13 s (288 k-points) on 4 vCPUs (AMD EPYC), summing to 25 s.", "Our DFT code, r²SCAN+rVV10 relaxation (5 atoms, 72 k-points, 6 steps): 13 s on 4 vCPUs (AMD EPYC).", "Our DFT code, r²SCAN+rVV10 single point with band energies, 3 runs (5 atoms, 72 k-points): from 6 s (bands at 34 k-points) to 16 s (bands at 102 k-points) on 4 vCPUs (AMD EPYC), summing to 32 s.", "Our DFT code, r²SCAN+rVV10+SOC single point with band energies (5 atoms, 45 k-points, bands at 13 k-points): 10 s on 4 vCPUs (AMD EPYC).", "Together these used 6.3 vCPU-minutes."]}}